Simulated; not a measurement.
{"formula": "PrRh3C", "space_group": "Pm-3m", "property": "optical response and colour of a metal", "method": {"name": "r²SCAN", "program": "our DFT code", "known_error": "In our tests on 21 metals, its reflectance near 633 nm missed the measured one by 4 percentage points in the median, but by 19 to 28 in copper, TiN and AuAl₂, and in an earlier test by 38 in VN."}, "notes": ["The spectrum is that of independent particles, without local fields or spin–orbit coupling. The free electrons' damping isn't calculated, but taken as 0.1 eV. The transitions between bands are smeared by 0.1 eV, and their lifetimes, which would smooth peaks and dips, are left out.", "A reflectance is a flat surface's at normal incidence, and the colour is that of its mirror reflection in daylight. They and ε are means over polarisations. The film is free-standing and has that mean ε, and the sunlight is AM1.5G. The sphere is far smaller than the wavelength, and a value for a range is a mean over photon energy. The dip is the lowest clear local minimum from 390 to 750 nm, and its place is only rough.", "The 4f electrons of Pr are held in the core, so every transition from or to them is missing.", "The lowest plasmon is taken as the first energy at which ε₁ rises through zero with an ε₂ under 2, or under 5 if that zero is sharp. The strongest peak of energy loss can lie far higher.", "The remaining notes are on the crystal's structure and ground state.", "Pr is calculated as trivalent, with its 4f electrons held in the core, so their moment and levels are left out. Its PAW file is pslibrary's, regenerated with an added f projector that was set by agreement with VASP."], "structure": {"cell": {"a": 4.219}, "sites": [["Pr", "1a", 0, 0, 0], ["Rh", "3c", 0, 0.5, 0.5], ["C", "1b", 0.5, 0.5, 0.5]], "relaxed_in": "r²SCAN", "starting_structure": "a calculated one from the Materials Project"}, "values": {"unscreened_plasma_energy_of_free_electrons_eV": 2.72, "lowest_plasmon_eV": 7.32, "interband_onset_eV": null, "reflectance_percent": {"450 nm": 51, "550 nm": 55, "633 nm": 49, "650 nm": 49}, "permittivity_at_633_nm": {"ε1": 15, "ε2": 20}, "dip_in_reflectance": {"wavelength_nm": 670, "reflectance_percent": 49}, "interband_ε2": {"0.5 eV": 17, "0.75 eV": 23, "1 eV": 23, "1.25 eV": 21, "1.5 eV": 20, "2 eV": 21, "3 eV": 17, "5 eV": 11}, "colour_CIELAB": {"L*": 78, "a*": -6, "b*": 3, "C*": 7}, "sunlight_absorbed_by_an_opaque_piece_percent": 49, "daylight_through_a_10_nm_film_percent": 16, "absorption_of_a_small_sphere_in_water_um2_per_um3": {"400 to 700 nm": 10, "700 to 1350 nm": 3.7}, "mean_interband_ε2_from_800_to_2500_nm": 22}, "ground_state": {"method": "r²SCAN", "program": "our DFT code", "energy_above_hull_meV_per_atom": 12, "magnetic_order_without_4f_moments": "none"}, "notes_on_the_results": {"notes": ["The mean ε₁ first rises through zero at 0.39 eV, but with an ε₂ of 24 that is too damped to count as a plasmon. The lowest zero that is sharp, or has little loss, is the plasmon at 7.32 eV.", "Up to 8 eV, the mean ε₂ of the transitions between bands has local peaks of 25 at 1.1 eV, 29 at 2.3 eV and 19 at 4.3 eV. It is already over 1 at 0.3 eV, the lowest energy that is looked at, so no onset is given. A clear window, in which it stays under 1 just above the plasmon, is looked for only where the plasmon lies under 5 eV.", "Between 0.5 and 5 eV, a small sphere of it in water absorbs with its most prominent peak at 4.00 eV, where its cross-section for each volume is 25 μm² per μm³ and ε is 2.7 + 14i. By 5 eV that cross-section has risen further, to 48. The sphere's plasmon needs ε₁ near −3.5 and a small ε₂."]}, "run_times": {"this_property": ["Our DFT code, r²SCAN single point with independent-particle optics (5 atoms, 864 k-points, 44 empty bands): 3.6 min on 4 vCPUs (Intel Xeon)."]}}